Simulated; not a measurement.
{"formula": "SnSiSe3", "space_group": "P-31m", "property": "orbital make-up of the electronic states", "method": {"name": "r²SCAN+rVV10, with Löwdin's projections of the states", "program": "our DFT code", "known_error": "In our tests on 61 crystals, our DFT code and VASP agreed within 0.05 eV on a centre and 1 point on a share nine times in ten, but another choice of orbitals often changes a share by 10 to 60% of itself, and typically moves a centre by 0.1 eV, or by 0.3 for an early metal's d and 0.7 for a metal's p."}, "notes": ["Our DFT code projects the states on free atoms' orbitals, made orthogonal by Löwdin's method, and our own script averages over energy, so counts and shares are approximate.", "A shell's centre is the mean energy of the middle 80% of its filled states, over all its element's atoms, and its marks are the means around their 10% and 90% points. Its count includes its share of the bonds, so a formally empty shell has one too.", "Energies are from the Fermi level, and states are counted down to −17 eV. A shell may have gaps between its marks, so its centre is a mean and needn't be a level. Weight in a distant band can pull a mark far out, and the centre too.", "Densities of states are of both spins, and are converged to about 5%, except beside narrow peaks and in dips. Those at the Fermi level are averaged over about 0.1 eV, so beside a steep edge they take in its tail.", "The rest of the states lies in shells that aren't named, such as most elements' outer s, or in no orbital, as between the atoms.", "These states are calculated without spin–orbit coupling, which would split Se 4p and Sn 5p."], "structure": {"cell": {"a": 6.608, "c": 6.759}, "sites": [["Sn", "2c", "1/3", "2/3", 0], ["Si", "2e", 0, 0, 0.1704], ["Se", "6k", 0.3285, 0, 0.2726]], "relaxed_in": "r²SCAN+rVV10", "starting_structure": "a calculated one from the Alexandria database"}, "values": {"filled_shells": {"Sn 5s": {"electrons_per_atom": 1.7, "centre_eV": -6.46, "lower_mark_eV": -10.1, "upper_mark_eV": -0.4}, "Sn 5p": {"electrons_per_atom": 1.9, "centre_eV": null, "lower_mark_eV": null, "upper_mark_eV": -2.3}, "Si 3p": {"electrons_per_atom": 2.4, "centre_eV": null, "lower_mark_eV": null, "upper_mark_eV": -2.5}, "Se 4p": {"electrons_per_atom": 4.4, "centre_eV": -3.24, "lower_mark_eV": -6.5, "upper_mark_eV": -1.3}}, "states_at_the_fermi_level_per_eV_per_atom": 0.38, "mean_states_per_eV_per_atom_in_ranges_from_the_fermi_level": {"−1.5 to 0 eV": 0.24, "−0.3 to 0 eV": 0.48, "0 to 0.3 eV": 0.29, "0 to 1.5 eV": 0.13}, "shares_at_the_fermi_level_percent": {"Se 4p": 65, "Sn 5s": 27, "Sn 5p": 2, "Si 3p": 1, "the rest": 4}, "states_at_the_fermi_level_per_eV_per_atom_of_its_element": {"Sn 5s": 0.52, "Sn 5p": 0.042, "Si 3p": 0.027, "Se 4p": 0.42}}, "ground_state": {"method": "r²SCAN+rVV10", "program": "our DFT code", "energy_above_hull_meV_per_atom": 49, "magnetic_order": "none"}, "notes_on_the_results": {"notes": ["Part of Sn 5p lies far down, among the s bands, which pull its lower mark down to −13.7 eV, and can pull its centre too, which comes out at −4.93 eV, so neither is given as a value.", "Part of Si 3p lies far down, among the s bands, which pull its lower mark down to −13.7 eV, and can pull its centre too, which comes out at −6.03 eV, so neither is given as a value.", "Within 1.5 eV of the Fermi level the density of states, per eV and atom and averaged over about 0.1 eV, is highest (0.81) at the lower end of that range. Unaveraged, it is under 0.002, as in a gap or a very light band, from about +0.88 to +1.48 eV."]}, "run_times": {"this_property": ["Our DFT code, r²SCAN+rVV10 single point with density of states (10 atoms, 6×6×6 k-mesh, 1,440-point k-mesh for the density of states): 24 s on 16 vCPUs (AMD EPYC)."]}}